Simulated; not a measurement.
{"material": "amorphous Ge₁₁Se₆₆Te₂₃", "nominal_atomic_percent": {"Ge": 11.0, "Se": 66.0, "Te": 23.0}, "how_its_cells_were_made": "A learned potential (a NEP) cooled 6 melts of about 100 atoms (starting temperature 1200 K) at 0.7 K/ps, under 0.3 GPa, and another, PET-MAD, annealed them. VASP, in r²SCAN+rVV10 without spin, then relaxed each glass's atoms and volume at 0 K. The melts were cooled under a load, which was chosen to bring six trial glasses near their measured densities. So fast a quench leaves more disorder than a real glass has, and the composition may really crystallise or unmix.", "cells": 6, "density": {"method": "The volume that VASP's r²SCAN+rVV10 gave after the learned potential's quench.", "known_error": "It was about 4% under the measured density in 32 chalcogenide glasses and films.", "g_per_cm3": 4.63}, "thermal_conductivity": {"method": "Calculated by the harmonic theory of Allen and Feldman, in r²SCAN+rVV10 without spin, by our plane-wave PAW DFT code. That relaxed each cell's atoms again at its volume, to 0.003 eV/Å, and found its force constants by perturbation theory, at 300 eV and Γ. They were interpolated to 4×4×4 wavevectors, with the long-ranged forces of the Born charges. Those forces are left out in cells 2, 4 and 5, where the filled and empty levels at that k-point, which may be a defect's, lie within 0.5 eV, and the levels there are smeared by 0.05 eV. A mode's diffusivity sums its couplings to the others by the heat flux, and we gave that sum's delta function a Gaussian's standard deviation of 0.32 to 0.33 meV, which is four spacings of the lower half of the modes. The modes have Bose–Einstein statistics, and the structure is frozen at every temperature. Anharmonicity, the long free paths of sound waves, any electrons' heat and a film's interfaces are left out.", "known_error": "It usually reads low, and it failed its check on changes. For about 35 chalcogenide glasses and films at room temperature, it gave a median of about 0.75 of the measured value, and 0.6 to 1.15 for eight in ten. Most bulk selenides read about 0.7, as did Ge₂Sb₂Te₅, the best-measured film, while one laboratory's films and two Te-rich glasses mostly read high. It followed the changes among bulk Ge–Ga–Se glasses, but among like tellurides it did worse than assuming none. Other temperatures are unchecked, and many such glasses soften or crystallise below 600 K.", "numerical_tests": "In tests on about ten chalcogenide cells, another k-point moved the value at 300 K by up to 4%, and the recommended 500 eV by about 1% at most. Leaving out the Born charges' forces lowered it by 2 to 6%. VASP's force constants, with our own sum, gave 7% more in one cell. Twice the atoms moved GeSe₂'s by −1 ± 3%.", "cautions": ["Some of these results are doubtful; see the notes after them."], "at_300_k_w_per_m_k": 0.127, "its_standard_error_over_the_cells": 0.003, "by_cell_at_300_k_w_per_m_k": {"1": 0.119, "2": 0.127, "3": 0.137, "4": 0.134, "5": 0.128, "6": 0.12}, "thermal_diffusivity_at_300_k_mm2_per_s": 0.103, "by_temperature_w_per_m_k": {"100 K": 0.12, "150 K": 0.124, "200 K": 0.126, "250 K": 0.127, "300 K": 0.127, "400 K": 0.128, "500 K": 0.128, "600 K": 0.128}, "notes_on_the_results": {"cautions": ["In cell 6, some interpolated modes away from Γ are imaginary, and are left out."]}}, "minimum_thermal_conductivity": {"method": "Cahill and Pohl's formula, for comparison, with the speeds of sound from Voigt's averages of VASP's r²SCAN+rVV10 elastic constants. For those a learned potential proposed how the ions follow a strain.", "known_error": "It reads high. For about 35 chalcogenides, the value at 300 K was a median 1.3 times the measured one, and 1.1 to 2.1 for eight in ten. Such cells' Young's moduli average about 14% under the measured ones, so the speeds are probably a little low.", "longitudinal_and_transverse_speeds_km_per_s": [2.07, 1.13], "at_300_k_w_per_m_k": 0.24, "at_high_temperature_w_per_m_k": 0.24}, "thermodynamics": {"method": "Our harmonic sums over the same r²SCAN+rVV10 modes of our DFT code, at constant volume.", "known_error": "They weren't checked against measurements. They leave out anharmonicity, expansion, the glass transition and the configurational entropy.", "heat_capacity_j_per_g_k": {"100 K": 0.206, "150 K": 0.239, "200 K": 0.254, "250 K": 0.262, "300 K": 0.267, "400 K": 0.272, "500 K": 0.274, "600 K": 0.276}, "vibrational_entropy_at_300_k_j_per_k_and_mole_of_atoms": 44.8, "zero_point_energy_mev_per_atom": 23.6}, "vibrations": {"method": "Our sums over the same harmonic r²SCAN+rVV10 modes and Allen–Feldman diffusivities of our DFT code, with the cells pooled. A participation ratio is 1 where all atoms share a mode's energy equally.", "known_error": "They weren't checked against measurements. In four cells of various glasses, VASP's wavenumbers agreed within about 5 cm⁻¹ (root mean square). So small a cell describes the lowest band poorly, and overstates a localised mode's participation ratio.", "columns": ["per cent of the modes", "their mean diffusivity in mm²/s", "per cent of the conductivity at 300 K", "their mean participation ratio at Γ", "per cent of the infrared intensity at Γ, by the Born charges of cells 1, 3 and 6"], "by_wavenumber_per_cm": {"0 to 20": [3.9, 0.384, 15.2, 0.39, 0.5], "20 to 40": [11.1, 0.245, 27.4, 0.46, 2.3], "40 to 60": [12.7, 0.177, 22.6, 0.46, 4.0], "60 to 80": [11.9, 0.127, 15.2, 0.43, 5.4], "80 to 100": [10.9, 0.092, 10.0, 0.39, 6.1], "100 to 120": [8.1, 0.06, 4.8, 0.3, 6.1], "120 to 140": [4.7, 0.026, 1.2, 0.17, 4.4], "140 to 160": [2.3, 0.009, 0.2, 0.07, 4.7], "160 to 180": [2.9, 0.011, 0.3, 0.07, 5.5], "180 to 200": [6.5, 0.014, 0.9, 0.09, 9.9], "200 to 220": [5.0, 0.009, 0.4, 0.07, 5.8], "220 to 240": [4.6, 0.005, 0.2, 0.06, 5.3], "240 to 260": [5.2, 0.01, 0.5, 0.08, 13.0], "260 to 280": [5.5, 0.012, 0.6, 0.09, 13.8], "280 to 300": [3.5, 0.01, 0.3, 0.08, 10.9], "300 to 320": [1.2, 0.004, 0.0, 0.06, 2.3], "320 to 340": [0.1, 0.0, 0.0, 0.05, 0.0]}}, "dielectric_response": {"method": "Perturbation theory in r²SCAN+rVV10 by our DFT code, on one shifted k-point, with the ions' part from the harmonic modes at Γ. One soft mode can dominate that part in a cell, so these are medians over cells 1, 3 and 6.", "known_error": "These weren't checked against measurements, and defect levels in a quenched cell's gap can inflate them. In 99 chalcogenide cells the electronic constant was a median 6% above that of a method in VASP, and the static one 9%. In cells 3 and 6, the program warned that the k-points may be too few for this response.", "electronic_dielectric_constant": 9.43, "static_dielectric_constant": 16.9, "mean_born_charges_e": {"Ge": 2.46, "Se": -0.69, "Te": 0.85}}, "run_times": ["r²SCAN+rVV10 relaxation, perturbation theory with a field and Allen–Feldman sums in our DFT code, 3 runs (100 atoms): 1,210 to 1,363 s each on 16 vCPUs (AMD EPYC).", "r²SCAN+rVV10 relaxation, perturbation theory and Allen–Feldman sums in our DFT code, 3 runs (100 atoms): 1,125 to 3,022 s each on 16 vCPUs (AMD EPYC)."]}